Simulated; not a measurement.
{"title": "NH₂N(CH₃)₂(g) → NH₂* + N(CH₃)₂*, at two bonded surface atoms (bare Ga and bare As) on GaAs(110)", "sort": "dissociative adsorption", "process": "epitaxy on GaAs from the vapour, or its doping, pretreatment or contamination", "equation": "NH₂N(CH₃)₂(g) → NH₂* + N(CH₃)₂*", "surface": "GaAs(110): unreconstructed, and the face of cleavage rather than the usual one of growth. It is clean. The site is two bonded surface atoms (Ga and As), which are bare. In the equation, * marks a group on the surface.", "molecules": ["1,1-dimethylhydrazine"], "series": [{"series": "dissociative adsorption, as the reaction changes (crystal: GaAs; face: (110); cover of the other sites: none; at two bonded surface atoms (bare Ga and bare As))", "what_changes": "the reaction", "here": "NH₂N(CH₃)₂(g) → NH₂* + N(CH₃)₂*"}, {"series": "dissociative adsorption, as the face changes (reaction: NH₂N(CH₃)₂(g) → NH₂* + N(CH₃)₂*; crystal: GaAs; cover of the other sites: none)", "what_changes": "the face", "here": "(110), at two bonded surface atoms (bare Ga and bare As)"}, {"series": "dissociative adsorption, as the crystal changes (reaction: NH₂N(CH₃)₂(g) → NH₂* + N(CH₃)₂*; face: (110); cover of the other sites: none; site: two bonded surface atoms)", "what_changes": "the crystal", "here": "GaAs, at two bonded surface atoms (bare Ga and bare As)"}], "method": {"slab": "The slab has 5 atomic layers, and was built at the bulk's r²SCAN+rVV10 lattice constants. Its lowest layer is held, as is the underside's ending of H. The top's reconstruction and cover were chosen, and weren't tested against others. For this record DFT relaxed all but the 24 held atoms of the slab's 72 (Ga₃₀As₃₀H₁₂), in a periodic cell of 11.98 by 11.30 Å at 90° (1.35 nm²) that is 27.5 Å high.", "dft": "Plane-wave PAW DFT in our DFT code, with a cutoff of 510 eV (around which the plane waves fade out), a 2×2 mesh of k-points shifted from Γ by 0.5 and 0.5 of a step, Gaussian smearing of 0.02 eV and a dipole correction. Each gas is one molecule in a box, at the same cutoff. Structures were converged on r²SCAN+rVV10's own forces, to 0.03 eV/Å unless a doubt says otherwise, by our optimiser, in which a learned potential only chooses the next point. Each energy is then a single point with a search for lower electronic states, magnetic ones included. The values in HSE06-D3(BJ), rev-vdW-DF2 and RPBE are such single points on r²SCAN+rVV10's structures, and not those methods' own minima or saddles. RPBE has no dispersion term, so can put a state that dispersion binds, as it does a large adsorbed molecule, far too high.", "search": "Paths were searched with the potential PET-MAD (PET-MAD-S 1.6, learned from r²SCAN without spin), with D3(BJ) added. From 2 choices of reacting atoms it relaxed 98 poses with the bonds half made, tried to climb from 9 of them to saddles, and drove the bonds from 10 other starts, and found 19 paths, repeats included. The choices were of these sorts: NH₂ goes to the Ga atom and N(CH₃)₂ to the As atom; NH₂ goes to the As atom and N(CH₃)₂ to the Ga atom. 3 of the lowest paths were then tried in DFT. The record gives one that runs downhill from the gas if there is one, and otherwise the lowest, preferring those without side reactions. Each saddle has a negative curvature in DFT, and was followed down on both sides. A lower path, or another reaction altogether, may exist. Any barrier between the gas and the path's start wasn't searched for in DFT.", "zero_point_terms": "They are harmonic, from the vibrations of 18 atoms at and around the reacting bonds, with all the others held. Each is for r²SCAN+rVV10's own states, and needn't suit a method whose value is between others.", "warnings": "The optimiser's points go through the program's interface for dynamics, which can warn of a trajectory's energy whenever the search jumps to an unrelated structure. A real change of electronic state at a given structure shows against its single point, and is then listed as a doubt."}, "known_errors": ["This sort of step missed our check against measurements. Against 3 measured activation energies of hydrides' and HCl's sticking on Si(001) and Ge(001), with zero-point terms added and the lowest of our mechanisms for each, r²SCAN+rVV10 was off by 0.33 eV on average (98% of their mean size), and too low in each. On the same structures the error was 0.26 eV (77%) in HSE06-D3(BJ), 0.21 eV (62%) in rev-vdW-DF2, 0.19 eV (57%) in RPBE. An apparent activation energy of sticking is only a rough measure of the saddle's energy from the gas.", "In 94 random steps of this kind, a second search with two to four times the tries found a path more than 0.1 eV lower, or one with no barrier, in 6, where barriers averaged 1.0 eV. Six slower ones hadn't ended, and neither search can find a mechanism that wasn't among its routes.", "On our structures, mostly of non-metals, VASP's single points repeated 133 of r²SCAN+rVV10's barriers to 0.008 eV on average (1% of their mean size), and 159 reaction energies to 0.012 eV (1%). A finer k-mesh moved such values by under 0.01 eV on average (under 1%), and by 0.17 eV at most.", "Energies are electronic ones, extrapolated to no smearing, with no zero-point, thermal or entropy terms and no spin–orbit coupling. They hold for this slab and coverage, and the slab's size wasn't varied for this case."], "doubts": ["Some of these results are doubtful; see the notes after them."], "reacting_bonds": {"site_and_mechanism": "NH₂ goes to the As atom and N(CH₃)₂ to the Ga atom", "bonds_to_form": ["N73–As2", "N74–Ga5"], "bonds_to_break": ["N73–N74"]}, "outcome": "Two saddles were found on the path.", "values": [{"quantity": "barrier", "definition": "The energy of saddle 1 less that of the adsorbed complex. It's the path's largest rise from a minimum to a later saddle. The path itself starts 0.20 eV above the latter, and no barrier between those two was calculated.", "eV": {"r²SCAN+rVV10": 1.47, "HSE06-D3(BJ)": 1.95, "rev-vdW-DF2": 1.34, "RPBE": 1.63}, "agreement": "The slab's 3 methods with dispersion span 0.61 eV, or 41% of r²SCAN+rVV10's value.", "zero_point_term_to_add_eV": {"r²SCAN+rVV10": -0.13}}, {"quantity": "saddle's energy from the gas", "definition": "The energy of saddle 1 less that of the reactants apart. It's negative where the saddle lies below the gas's level.", "eV": {"r²SCAN+rVV10": -0.01, "HSE06-D3(BJ)": 0.44, "rev-vdW-DF2": 0.1, "RPBE": 1.11}, "agreement": "The slab's 3 methods with dispersion lie on both sides of zero, and span 0.45 eV.", "zero_point_term_to_add_eV": {"r²SCAN+rVV10": -0.05}}, {"quantity": "reverse barrier", "definition": "The energy of saddle 1 less that of the path's end. It's the largest such rise on the way back from the path's end.", "eV": {"r²SCAN+rVV10": 1.27, "HSE06-D3(BJ)": 1.68, "rev-vdW-DF2": 1.13, "RPBE": 1.18}, "agreement": "The slab's 3 methods with dispersion span 0.55 eV, or 43% of r²SCAN+rVV10's value.", "zero_point_term_to_add_eV": {"r²SCAN+rVV10": -0.05}}, {"quantity": "adsorption energy", "definition": "The energy of the adsorbed complex less that of the reactants apart. It's negative where the gas binds, before it reacts. Only places near the reacting sites were searched.", "eV": {"r²SCAN+rVV10": -1.47, "HSE06-D3(BJ)": -1.51, "rev-vdW-DF2": -1.24, "RPBE": -0.52}, "agreement": "The slab's 3 methods with dispersion agree on the sign, and span 0.27 eV, or 18% of r²SCAN+rVV10's value. RPBE, without dispersion, has the same sign as r²SCAN+rVV10.", "zero_point_term_to_add_eV": {"r²SCAN+rVV10": 0.08}}, {"quantity": "reaction energy", "definition": "The energy of the path's end less that of the reactants apart. It's negative where the step releases energy. The product is the minimum in which this path ends, and may not be the lowest.", "eV": {"r²SCAN+rVV10": -1.28, "HSE06-D3(BJ)": -1.24, "rev-vdW-DF2": -1.04, "RPBE": -0.06}, "agreement": "The slab's 3 methods with dispersion agree on the sign, and span 0.24 eV, or 19% of r²SCAN+rVV10's value. RPBE, without dispersion, has the same sign as r²SCAN+rVV10.", "zero_point_term_to_add_eV": {"r²SCAN+rVV10": 0.0}}, {"quantity": "reaction energy to the lowest product found", "definition": "The same equation's energy, to the lowest product of a separate search over sites and conformers, which a learned potential proposed and DFT relaxed. No path to that product was calculated. This case's series take this value. Its route or site, before it relaxed: NH₂ goes to the Ga atom and N(CH₃)₂ to the As atom. In it As2 is bonded to N74, Ga4, Ga14 and Ga5; Ga5 is bonded to N73, As3, As17 and As2; N73 is bonded to H84, H83 and Ga5; N74 is bonded to C75, C79 and As2.", "eV": {"r²SCAN+rVV10": -1.51, "HSE06-D3(BJ)": -1.53, "rev-vdW-DF2": -1.26, "RPBE": -0.47}, "agreement": "The slab's 3 methods with dispersion agree on the sign, and span 0.27 eV, or 18% of r²SCAN+rVV10's value. RPBE, without dispersion, has the same sign as r²SCAN+rVV10."}], "rate_constants": {"about": "log₁₀ of rates in s⁻¹ over one saddle at one site, by harmonic transition-state theory. Each takes its method's energies, and r²SCAN+rVV10's quantum vibrations of the atoms that the zero-point terms cover, with those under 50 cm⁻¹ raised to that. The spread is that of the methods with dispersion. It isn't the whole error, since tunnelling, other paths, anharmonic motion and the other atoms' entropy are left out. None is given where a barrier is too low for the theory, or from a molecule that the method binds by under 3kT. They haven't been checked against measurements, and aren't rates of growth or etching.", "tables": [{"of": "From the gas over saddle 1. It's for a free site and an ideal gas at 1 Torr, and holds while adsorbed molecules mostly desorb again. None is given where they would mostly fill the site.", "rates": [{"celsius": 400, "log10_per_second": {"r²SCAN+rVV10": 0.8, "HSE06-D3(BJ)": -2.5, "rev-vdW-DF2": 0.0, "RPBE": -7.6}, "spread_in_decades": 3.3}, {"celsius": 550, "log10_per_second": {"r²SCAN+rVV10": 0.9, "HSE06-D3(BJ)": -1.8, "rev-vdW-DF2": 0.3, "RPBE": -6.0}, "spread_in_decades": 2.7}, {"celsius": 700, "log10_per_second": {"r²SCAN+rVV10": 1.0, "HSE06-D3(BJ)": -1.3, "rev-vdW-DF2": 0.5, "RPBE": -4.8}, "spread_in_decades": 2.3}]}, {"of": "From the adsorbed complex over saddle 1. The molecule can desorb instead, so this doesn't rank gases by how readily they react.", "rates": [{"celsius": 400, "log10_per_second": {"r²SCAN+rVV10": 3.1, "HSE06-D3(BJ)": -0.6, "rev-vdW-DF2": 4.0, "RPBE": 1.8}, "spread_in_decades": 4.6}, {"celsius": 550, "log10_per_second": {"r²SCAN+rVV10": 5.0, "HSE06-D3(BJ)": 2.0, "rev-vdW-DF2": 5.7, "RPBE": 4.0}, "spread_in_decades": 3.7}, {"celsius": 700, "log10_per_second": {"r²SCAN+rVV10": 6.3, "HSE06-D3(BJ)": 3.8, "rev-vdW-DF2": 7.0, "RPBE": 5.5}, "spread_in_decades": 3.2}]}, {"of": "Backwards from the path's end over saddle 1.", "rates": [{"celsius": 400, "log10_per_second": {"r²SCAN+rVV10": 4.2, "HSE06-D3(BJ)": 1.2, "rev-vdW-DF2": 5.2, "RPBE": 4.9}, "spread_in_decades": 4.0}, {"celsius": 550, "log10_per_second": {"r²SCAN+rVV10": 5.9, "HSE06-D3(BJ)": 3.5, "rev-vdW-DF2": 6.8, "RPBE": 6.5}, "spread_in_decades": 3.3}, {"celsius": 700, "log10_per_second": {"r²SCAN+rVV10": 7.2, "HSE06-D3(BJ)": 5.1, "rev-vdW-DF2": 7.9, "RPBE": 7.6}, "spread_in_decades": 2.8}]}]}, "notes": ["Where two minima follow each other on the path, the saddle between them wasn't located. They can differ in conformation or in bonding."], "states": {"about": "All of these are r²SCAN+rVV10's, unless a key names another method. An atom's number is its place in the cell, and a bonded neighbour is any atom within about 1.3 times the sum of the covalent radii, which at a saddle can be a mere contact. Energies count from the surface before the step, with any arriving gas far away. An imaginary wavenumber is from DFT's curvature along a direction that the optimiser's model gave, so its size is a lower limit. Atoms' moments are Hirshfeld's. A slab's gap and edges are those of the whole thin slab at its k-points, surface states and underside included, so they aren't the material's own. Those points omit Γ, so they can overstate even the slab's gap, and serve only to compare states. Where a molecule has no bound empty level, its LUMO is a state of its box. The dipole is the whole cell's, and is positive where its positive end is on top.", "in_order": [{"state": "the surface before the step", "is": "a minimum", "bonded_neighbours_Å": {"As2": "Ga5 2.42, Ga4 2.42, Ga14 2.47", "Ga5": "As17 2.41, As2 2.42, As3 2.42"}, "bader_charges_e": {"As2": -0.63, "Ga5": 0.68}, "gap_eV": {"r²SCAN+rVV10": 1.73, "HSE06-D3(BJ)": 2.11}, "band_edges_from_the_vacuum_eV": {"r²SCAN+rVV10": {"highest_filled": -5.48, "lowest_empty": -3.75}, "HSE06-D3(BJ)": {"highest_filled": -5.66, "lowest_empty": -3.54}}, "dipole_e_Å": -0.12}, {"state": "the arriving gas", "is": "a molecule of C₂H₈N₂", "lengths_Å": {"N73–N74": 1.43}, "bonded_neighbours_Å": {"N73": "H83 1.01, H84 1.03, N74 1.43", "N74": "N73 1.43, C75 1.45, C79 1.45"}, "bader_charges_e": {"N73": -0.68, "N74": -0.69}, "homo_lumo_gap_eV": {"r²SCAN+rVV10": 5.11, "HSE06-D3(BJ)": 5.56}}, {"state": "the adsorbed complex", "is": "a minimum off the path, the lowest that was found with the gas whole, which may lie at another site", "energy_eV": -1.47, "lengths_Å": {"N73–N74": 1.44, "N73–Ga5": 2.11, "H83–Ga5": 2.57}, "bonded_neighbours_Å": {"Ga5": "N73 2.11, As2 2.45, As17 2.45, As3 2.46", "N73": "H83 1.03, H84 1.03, N74 1.44, Ga5 2.11", "N74": "N73 1.44, C75 1.45, C79 1.46", "H83": "N73 1.03"}, "bader_charges_e": {"Ga5": 0.87, "N73": -0.8, "N74": -0.69, "H83": 0.41, "sum over the atoms from the gas": 0.08}, "gap_eV": {"r²SCAN+rVV10": 1.77, "HSE06-D3(BJ)": 2.16}, "dipole_e_Å": 0.45, "other_bonds_since_the_reactants": "Ga5–N73 formed"}, {"state": "the path's start", "is": "a minimum", "energy_eV": -1.27, "lengths_Å": {"N73–As2": 3.39, "N74–Ga5": 2.17, "N73–N74": 1.44}}, {"state": "saddle 1", "is": "a saddle", "energy_eV": -0.01, "lengths_Å": {"N73–As2": 3.24, "N74–Ga5": 2.07, "N73–N74": 2.05}, "angles_deg": {"N74–N73–As2": 70, "N73–N74–Ga5": 104}, "imaginary_wavenumber_per_cm": 538, "bonded_neighbours_Å": {"As2": "Ga14 2.35, Ga5 2.41, Ga4 2.43", "Ga5": "N74 2.07, As2 2.41, As17 2.49, As3 2.51", "N73": "H83 1.02, H84 1.03, Ga4 2.03", "N74": "C75 1.45, C79 1.46, Ga5 2.07"}, "bader_charges_e": {"As2": -0.69, "Ga5": 0.86, "N73": -0.97, "N74": -0.91, "sum over the atoms from the gas": -0.22}, "moments_muB": {"cell": 0.0, "N74": -0.21, "N73": -0.14}, "gap_eV": {"r²SCAN+rVV10": 0.08, "HSE06-D3(BJ)": 0.27}, "dipole_e_Å": 0.57, "other_bonds_since_the_reactants": "Ga4–N73 formed"}, {"state": "intermediate 1", "is": "a minimum", "energy_eV": -0.74, "lengths_Å": {"N73–As2": 3.56, "N74–Ga5": 1.98, "N73–N74": 3.7}, "other_bonds_since_the_reactants": "Ga4–N73 formed"}, {"state": "intermediate 2", "is": "a minimum", "energy_eV": -0.82, "lengths_Å": {"N73–As2": 3.55, "N74–Ga5": 1.98, "N73–N74": 4.15}, "other_bonds_since_the_reactants": "Ga4–N73 formed"}, {"state": "saddle 2", "is": "a saddle", "energy_eV": -0.32, "lengths_Å": {"N73–As2": 2.73, "N74–Ga5": 1.92, "N73–N74": 3.14}, "angles_deg": {"N74–N73–As2": 69, "N73–N74–Ga5": 85}, "imaginary_wavenumber_per_cm": 230, "bonded_neighbours_Å": {"As2": "Ga14 2.42, Ga5 2.44, Ga4 2.79", "Ga5": "N74 1.92, As2 2.44, As17 2.49, As3 2.50", "N73": "H83 1.01, H84 1.02, Ga4 1.87", "N74": "C75 1.43, C79 1.44, Ga5 1.92"}, "bader_charges_e": {"As2": -0.47, "Ga5": 0.95, "N73": -1.19, "N74": -1.16, "sum over the atoms from the gas": -0.74}, "moments_muB": {"cell": 0.0, "As2": 0.23, "N74": -0.23, "N73": 0.17, "As3": -0.12}, "gap_eV": {"r²SCAN+rVV10": 0.18, "HSE06-D3(BJ)": 0.39}, "dipole_e_Å": 0.23, "other_bonds_since_the_reactants": "Ga4–N73 formed"}, {"state": "the path's end", "is": "a minimum", "energy_eV": -1.28, "lengths_Å": {"N73–As2": 2.02, "N74–Ga5": 1.93, "N73–N74": 2.8}, "bonded_neighbours_Å": {"As2": "N73 2.02, Ga14 2.43, Ga5 2.49", "Ga5": "N74 1.93, As3 2.43, As2 2.49, As17 2.51", "N73": "H83 1.02, H84 1.06, Ga4 1.94, As2 2.02", "N74": "C75 1.45, C79 1.46, Ga5 1.93"}, "bader_charges_e": {"As2": -0.12, "Ga5": 0.97, "N73": -1.29, "N74": -1.21, "sum over the atoms from the gas": -0.97}, "gap_eV": {"r²SCAN+rVV10": 1.74, "HSE06-D3(BJ)": 2.19}, "dipole_e_Å": 0.16, "other_bonds_since_the_reactants": "Ga4–N73 formed, and As2–Ga4 parted"}]}, "structures": {"about": "Positions in Å of the reacting groups and the atoms that hold them, with the vacuum along +z. The slab is periodic in its plane, so two bonded atoms may be printed a cell apart. The minima and saddles are r²SCAN+rVV10's.", "the path's start": "As2 3.92 1.00 15.41; As3 7.99 1.11 15.49; Ga4 2.00 2.30 14.84; Ga5 5.91 2.38 15.17; Ga14 3.98 -0.07 13.25; As17 5.98 4.11 13.39; N73 4.37 3.83 17.22; N74 5.69 3.26 17.15; C75 6.73 4.27 17.42; H76 7.72 3.81 17.29; H77 6.63 5.09 16.71; H78 6.63 4.66 18.44; C79 5.76 2.19 18.15; H80 6.75 1.72 18.10; H81 5.61 2.62 19.15; H82 4.99 1.46 17.95; H83 4.28 4.27 18.14; H84 4.33 4.60 16.55", "saddle 1": "As2 3.97 0.80 15.29; As3 7.96 1.20 15.53; Ga4 2.27 2.52 15.15; Ga5 5.78 2.38 15.15; Ga14 3.97 -0.14 13.13; As17 5.94 4.11 13.37; N73 3.17 3.65 16.58; N74 5.16 3.29 16.90; C75 5.75 4.56 17.25; H76 6.77 4.37 17.61; H77 5.81 5.21 16.38; H78 5.20 5.07 18.05; C79 5.09 2.40 18.05; H80 6.11 2.05 18.27; H81 4.71 2.93 18.93; H82 4.47 1.53 17.83; H83 2.87 3.56 17.55; H84 3.26 4.66 16.38", "saddle 2": "As2 4.06 0.93 15.44; As3 8.03 1.08 15.50; Ga4 1.83 2.55 15.04; Ga5 5.96 2.46 15.29; Ga14 3.93 -0.02 13.21; As17 6.01 4.09 13.40; N73 2.74 3.02 16.60; N74 5.84 3.27 17.03; C75 6.47 4.53 17.34; H76 7.54 4.41 17.58; H77 6.38 5.21 16.50; H78 5.99 5.00 18.21; C79 5.81 2.38 18.16; H80 6.83 2.16 18.53; H81 5.26 2.85 18.99; H82 5.33 1.44 17.91; H83 2.60 2.49 17.46; H84 3.57 3.60 16.67", "the path's end": "As2 4.33 0.74 15.52; As3 8.14 1.04 15.53; Ga4 1.74 2.55 14.91; Ga5 6.16 2.42 15.33; Ga14 3.91 0.00 13.24; As17 6.02 4.05 13.43; N73 3.14 2.22 16.21; N74 5.62 3.27 16.97; C75 6.16 4.59 17.25; H76 7.23 4.56 17.51; H77 6.05 5.23 16.37; H78 5.62 5.07 18.08; C79 5.80 2.42 18.14; H80 6.86 2.33 18.43; H81 5.26 2.85 19.00; H82 5.42 1.42 17.96; H83 2.71 1.84 17.05; H84 3.88 2.93 16.51"}, "notes_on_the_results": {"doubts": ["The total spin changes between saddle 1 and intermediate 1. The crossing between the spin states wasn't calculated, and may lie higher or slow the step.", "The total spin changes between intermediate 1 and intermediate 2. The crossing between the spin states wasn't calculated, and may lie higher or slow the step.", "The program warned of the electronic state or energy of intermediate 1 (changed order)."]}, "run_times": ["relaxations with the learned potential PET-MAD and D3(BJ) (72 atoms): 32 s on 8 vCPUs (AMD EPYC).", "search for the step's paths with the learned potential PET-MAD and D3(BJ) (84 atoms): 1,136 s on 16 vCPUs (AMD EPYC).", "r²SCAN+rVV10 relaxation in our DFT code, with the learned potential PET-MAD choosing the steps, 7 runs (72 to 84 atoms): 72 to 225 s each on 16 vCPUs (AMD EPYC, Intel Xeon).", "r²SCAN+rVV10 single point in our DFT code, with a search for lower electronic states, 19 runs (72 to 84 atoms): 135 to 898 s each on 16 vCPUs (AMD EPYC, AMD EPYC 9755, Intel Xeon, Intel Xeon 6975P-C).", "r²SCAN+rVV10 relaxation of a molecule in our DFT code, with the learned potential PET-MAD choosing the steps (12 atoms): 45 s on 8 vCPUs (AMD EPYC).", "r²SCAN+rVV10 single point of a molecule in our DFT code, with a search for lower electronic states (12 atoms): 26 s on 8 vCPUs (AMD EPYC).", "r²SCAN+rVV10 search for saddles and their ends in our DFT code, with the learned potential PET-MAD choosing the steps, 2 runs (84 atoms): 2,909 to 6,909 s each on 16 vCPUs (AMD EPYC, Intel Xeon).", "search for the lowest product with the learned potential PET-MAD and D3(BJ) (84 atoms): 211 s on 16 vCPUs (Intel Xeon).", "rev-vdW-DF2 single point in our DFT code, with a search for lower electronic states, 2 runs (72 to 84 atoms): 117 to 136 s each on 16 vCPUs (AMD EPYC).", "RPBE single point in our DFT code, with a search for lower electronic states, 2 runs (72 to 84 atoms): 109 to 116 s each on 16 vCPUs (AMD EPYC).", "HSE06-D3(BJ) single point in our DFT code, with a search for lower electronic states (84 atoms): 26 s on one H100.", "ωB97M-V single point in our DFT code, with a search for lower electronic states (84 atoms): 68 s on one H100.", "rev-vdW-DF2 single point of a molecule in our DFT code, with a search for lower electronic states (12 atoms): 26 s on 8 vCPUs (Intel Xeon).", "RPBE single point of a molecule in our DFT code, with a search for lower electronic states (12 atoms): 37 s on 8 vCPUs (Intel Xeon).", "HSE06-D3(BJ) single point of a molecule in our DFT code, with a search for lower electronic states (12 atoms): 33 s on 8 vCPUs (Intel Xeon).", "HSE06-D3(BJ) single point in our DFT code, with a search for lower electronic states (72 atoms): 21 s on one H200.", "rev-vdW-DF2 single points on 4 structures in our DFT code, with a search for lower electronic states (84 atoms): 1,029 s on 16 vCPUs (AMD EPYC).", "RPBE single points on 4 structures in our DFT code, with a search for lower electronic states (84 atoms): 1,221 s on 16 vCPUs (Intel Xeon).", "HSE06-D3(BJ) single points on 4 structures in our DFT code, with a search for lower electronic states (84 atoms): 141 s on one H100.", "r²SCAN+rVV10 force constants by finite differences in our DFT code, 5 runs (72 to 84 atoms): 669 to 8,606 s each on 16 vCPUs (AMD EPYC, Intel Xeon, Intel Xeon 6975P-C).", "r²SCAN+rVV10 force constants by finite differences in our DFT code (12 atoms): 268 s on 8 vCPUs (Intel Xeon)."]}